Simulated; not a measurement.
{"material": "amorphous SiO₂/largely crystalline HfO₂ with an oxide layer of 75% Rb and 25% Ta", "family": "dipole layers between amorphous silica and largely crystalline hafnia", "design": {"dopant": "Ta", "codopant": "Rb", "share": 75}, "added_cations_1e14_per_cm2": {"Rb": 5.44, "Ta": 1.81}, "method": "Learned potentials made this structure. NEP89 quenched the two films, and PET-MAD relaxed them, and then, with every mass set to 25 u, melted the middle of the stack at 5000 K, held it at 3200 K for 4.5 ps, cooled it to 1400 K in 9 ps and then to 100 K, and relaxed it. r²SCAN at 500 eV (PAW, Γ point, dipole correction) then relaxed it for up to 12 steps, towards 0.12 eV/Å. Atoms tagged 0 stayed where the potentials put them, and those tagged 2 moved as one body. The undoped stacks' and crystalline oxides' values were calculated beforehand in the DFT code, with the same PAW files. A threshold shift is the vacuum step of a blank, which is the same stack with a layer of HfO₂, less this stack's.", "check_against_measurements": "This method missed its check: for six elements, differences between mean shifts were 0.32 V off, where 0.25 was allowed and predicting no change gives 0.44. That supports a large change's direction, and not its size. The other quantities are unchecked. No measured shift was compared for Rb.", "limits": "There is no silicon channel, gate metal or fixed charge, and the layer was put at the interface by hand. The potentials have no explicit long-range electrostatics. PET-MAD's energies favour large dipoles more than r²SCAN's do, so it probably exaggerates differences between layers. The slab's free faces can set its gap. The melt's height is fixed by an assumed volume for each oxide, which the added thickness mostly repeats.", "note": "This is one small glass. Its step scatters from glass to glass by 0.6 to 1.2 V, depending on the layer, so only the mean of many is a prediction. A state's shares are as the DFT code divides it among the atoms, and another division would give other shares.", "zero_of_the_shifts": "The blank only adds HfO₂ to HfO₂, which should shift nothing, yet its vacuum step lies 0.26 ± 0.05 V from that of the stack with no layer, for an unknown cause. So the zero of these shifts is unsure by about that much, and those from the blank were mostly more negative than the measured ones.", "threshold_shift_of_all_cells_V": {"mean": -1.514, "standard_error": 0.102, "cells": 122, "mean_from_the_stack_with_no_layer": -1.242}, "r2SCAN": {"vacuum_step_hafnia_less_silica_eV": 1.381, "slab_gap_eV": 2.316, "highest_filled_state_shares": {"Si": 0.0, "O": 0.91, "Hf": 0.06, "Rb": 0.04, "Ta": 0.0}, "lowest_empty_state_shares": {"Si": 0.18, "O": 0.67, "Hf": 0.0, "Rb": 0.14, "Ta": 0.0}, "threshold_shift_V": -2.854, "largest_force_left_eV_per_angstrom": 0.256, "dopants": {"Rb": {"effective_coordination_number": 3.99, "oxygen_bond_angstrom": 2.803, "share_of_its_oxygens_on_Si": 0.28, "share_of_its_oxygens_on_Hf": 0.56}, "Ta": {"effective_coordination_number": 4.21, "oxygen_bond_angstrom": 1.877, "share_of_its_oxygens_on_Si": 0.11, "share_of_its_oxygens_on_Hf": 0.56}}, "Si_O_Si_bridges": 47, "oxygens_on_one_Si": 2, "O_O_bonds": 0}, "structure_from_the_learned_potentials": {"cell_angstrom": [10.5, 10.5, 30.0], "elements": "Si Si O O O O O Si O O Si O O O Si O O O Si O O Si Si O O O O Si O O O O Si O Si O Si O Si O O O O O Si O Si Si Si O O Si Si O O O O O O Si O O O O O Si O Si Si O Si O O O O Hf O Hf Hf Hf O O O O O O Hf Hf Hf O O O Hf Hf Hf O O O O O Hf O O O O Hf Hf O O Hf O Hf O O O Hf Hf O O O Hf Hf O O Hf O Hf Hf O Hf O Hf O O O O O O O O O O O O O Rb Rb O O Rb Ta O Rb Ta Rb O O Rb O O", "tags": "0001110101000000110010010001101100011110110111111000000001011011000101102221221221121121121221121121222211112222121212121211112221221111111122221111111111111111", "positions_angstrom": [[7.484, 8.54, 6.434], [7.099, 0.85, 6.422], [1.597, 6.34, 6.091], [3.385, 10.388, 12.803], [5.641, 4.459, 12.381], [8.365, 0.024, 11.696], [4.735, 9.194, 9.1], [1.413, 7.98, 11.222], [6.748, 2.186, 5.556], [10.04, 2.982, 11.712], [2.865, 2.581, 6.559], [6.34, 3.605, 7.666], [8.898, 7.745, 6.48], [1.711, 3.65, 6.122], [1.023, 4.974, 6.733], [5.766, 0.5, 7.322], [3.063, 5.102, 12.735], [8.176, 2.16, 16.989], [5.43, 6.338, 6.197], [4.28, 2.982, 5.919], [9.599, 0.094, 18.475], [6.027, 9.98, 8.572], [9.657, 0.68, 8.252], [9.962, 5.08, 10.29], [5.428, 6.012, 7.812], [2.886, 7.628, 8.048], [1.308, 4.886, 8.335], [4.08, 4.017, 12.08], [1.509, 6.581, 10.418], [9.919, 5.189, 6.541], [6.687, 0.32, 9.774], [0.35, 5.317, 12.843], [6.574, 5.019, 8.449], [10.076, 2.051, 9.047], [5.82, 3.424, 6.126], [1.712, 2.805, 10.372], [7.033, 0.907, 11.225], [3.903, 2.543, 12.742], [1.8, 6.007, 13.323], [6.456, 7.503, 5.768], [3.883, 1.299, 10.449], [7.755, 9.48, 16.834], [7.07, 8.876, 7.982], [1.914, 7.527, 12.678], [6.946, 4.114, 11.449], [6.631, 4.847, 10.044], [9.818, 4.577, 11.818], [4.152, 1.022, 12.083], [9.734, 10.049, 10.912], [3.097, 2.569, 8.158], [2.08, 8.963, 5.962], [1.762, 10.338, 6.793], [2.645, 7.499, 6.444], [8.332, 1.097, 7.442], [2.472, 10.2, 8.236], [7.482, 9.965, 5.622], [10.321, 6.966, 8.492], [2.521, 8.871, 10.458], [4.007, 6.961, 5.754], [0.554, 5.843, 9.384], [0.384, 0.653, 11.156], [2.395, 1.121, 6.038], [9.427, 9.988, 9.33], [3.953, 3.903, 10.449], [0.201, 0.15, 7.122], [9.241, 6.435, 7.371], [7.943, 5.784, 8.062], [0.28, 2.146, 10.536], [3.154, 8.936, 8.97], [10.414, 8.636, 11.378], [3.193, 2.61, 9.762], [5.884, 4.93, 5.47], [5.574, 4.093, 22.514], [5.576, 7.593, 22.507], [8.102, 0.599, 22.708], [0.057, 7.575, 20.396], [8.099, 7.597, 22.705], [4.318, 0.593, 24.091], [5.357, 0.586, 20.323], [9.567, 4.095, 24.103], [2.848, 7.59, 22.698], [4.231, 5.835, 20.72], [3.97, 4.153, 18.853], [0.327, 0.606, 22.51], [1.429, 4.042, 18.967], [1.456, 5.871, 20.852], [4.319, 4.091, 24.097], [7.854, 2.566, 19.025], [2.767, 9.379, 19.089], [5.607, 2.345, 24.471], [9.156, 4.242, 18.804], [0.323, 4.093, 22.52], [9.568, 7.596, 24.092], [7.999, 5.88, 19.323], [0.077, 4.017, 20.392], [3.168, 2.339, 24.526], [1.311, 7.49, 18.751], [9.429, 2.208, 20.258], [0.359, 9.348, 24.454], [6.641, 7.572, 18.875], [1.736, 9.344, 22.987], [0.325, 7.592, 22.509], [2.852, 0.596, 22.701], [3.169, 9.341, 24.512], [9.129, 7.532, 18.9], [0.185, 0.572, 20.366], [5.291, 4.064, 20.397], [6.642, 4.214, 18.823], [8.418, 5.851, 24.525], [9.571, 0.597, 24.095], [5.578, 0.603, 22.512], [1.732, 2.343, 23.0], [1.49, 9.268, 20.776], [5.607, 9.344, 24.459], [4.239, 2.274, 20.462], [6.984, 5.845, 22.996], [2.778, 2.338, 18.827], [8.099, 4.096, 22.717], [2.762, 2.456, 16.952], [3.169, 5.846, 24.523], [5.273, 7.604, 20.406], [6.986, 9.348, 22.995], [1.388, 2.319, 20.897], [7.239, 2.528, 11.206], [7.973, 9.226, 19.189], [6.742, 2.449, 20.818], [4.316, 7.59, 24.086], [1.731, 5.84, 22.999], [8.42, 9.346, 24.523], [2.769, 5.76, 19.246], [0.358, 5.848, 24.471], [6.983, 2.347, 23.002], [4.201, 9.375, 20.635], [8.24, 4.783, 12.206], [6.726, 9.296, 20.837], [3.864, 7.582, 18.9], [9.446, 5.828, 20.742], [6.743, 5.848, 20.885], [6.944, 0.618, 18.977], [1.567, 0.604, 18.926], [8.42, 2.346, 24.53], [5.607, 5.844, 24.463], [0.359, 2.343, 24.474], [2.848, 4.092, 22.714], [2.387, 8.971, 16.879], [2.127, 0.634, 15.135], [4.639, 4.172, 16.209], [1.918, 6.296, 14.854], [9.436, 9.36, 20.641], [5.16, 9.091, 16.701], [1.543, 7.275, 16.72], [9.955, 0.28, 15.319], [0.288, 3.968, 16.441], [8.894, 0.429, 16.772], [9.145, 8.274, 14.345], [4.098, 0.406, 18.657], [10.292, 7.1, 16.358], [4.759, 8.136, 12.13], [5.786, 0.633, 12.203], [2.57, 5.789, 17.207]]}, "structure_after_r2SCAN": {"cell_angstrom": [10.5, 10.5, 30.0], "elements": "Si Si O O O O O Si O O Si O O O Si O O O Si O O Si Si O O O O Si O O O O Si O Si O Si O Si O O O O O Si O Si Si Si O O Si Si O O O O O O Si O O O O O Si O Si Si O Si O O O O Hf O Hf Hf Hf O O O O O O Hf Hf Hf O O O Hf Hf Hf O O O O O Hf O O O O Hf Hf O O Hf O Hf O O O Hf Hf O O O Hf Hf O O Hf O Hf Hf O Hf O Hf O O O O O O O O O O O O O Rb Rb O O Rb Ta O Rb Ta Rb O O Rb O O", "tags": "0001110101000000110010010001101100011110110111111000000001011011000101102221221221121121121221121121222211112222121212121211112221221111111122221111111111111111", "positions_angstrom": [[7.484, 8.54, 6.434], [7.099, 0.85, 6.422], [1.597, 6.34, 6.091], [3.266, 10.396, 12.905], [5.627, 4.447, 12.361], [8.357, -0.019, 11.666], [4.735, 9.194, 9.1], [1.467, 7.918, 11.294], [6.748, 2.186, 5.556], [10.002, 2.928, 11.682], [2.865, 2.581, 6.559], [6.34, 3.605, 7.666], [8.898, 7.745, 6.48], [1.711, 3.65, 6.122], [1.023, 4.974, 6.733], [5.766, 0.5, 7.322], [3.02, 5.011, 12.598], [7.159, 0.232, 16.994], [5.43, 6.338, 6.197], [4.28, 2.982, 5.919], [8.622, -1.94, 18.395], [6.027, 9.98, 8.572], [9.657, 0.68, 8.252], [9.917, 5.019, 10.208], [5.428, 6.012, 7.812], [2.886, 7.628, 8.048], [1.308, 4.886, 8.335], [4.09, 3.951, 12.041], [1.483, 6.536, 10.45], [9.919, 5.189, 6.541], [6.69, 0.335, 9.747], [0.284, 5.278, 12.725], [6.574, 5.019, 8.449], [10.076, 2.051, 9.047], [5.82, 3.424, 6.126], [1.708, 2.792, 10.371], [6.995, 0.826, 11.245], [3.948, 2.488, 12.711], [1.748, 5.794, 13.299], [6.456, 7.503, 5.768], [3.796, 1.199, 10.456], [6.643, 7.567, 16.597], [7.07, 8.876, 7.982], [1.919, 7.383, 12.763], [6.906, 4.044, 11.434], [6.636, 4.769, 10.02], [9.772, 4.519, 11.738], [4.077, 0.947, 12.1], [9.749, 9.999, 10.921], [3.097, 2.569, 8.158], [2.08, 8.963, 5.962], [1.762, 10.338, 6.793], [2.645, 7.499, 6.444], [8.332, 1.097, 7.442], [2.472, 10.2, 8.236], [7.482, 9.965, 5.622], [10.321, 6.966, 8.492], [2.554, 8.797, 10.473], [4.007, 6.961, 5.754], [0.543, 5.831, 9.391], [0.391, 0.619, 11.138], [2.395, 1.121, 6.038], [9.45, 9.976, 9.322], [4.011, 3.802, 10.408], [0.201, 0.15, 7.122], [9.241, 6.435, 7.371], [7.943, 5.784, 8.062], [0.284, 2.109, 10.534], [3.154, 8.936, 8.97], [10.473, 8.608, 11.382], [3.186, 2.544, 9.767], [5.884, 4.93, 5.47], [4.668, 2.082, 22.529], [4.671, 5.583, 22.522], [7.196, -1.411, 22.723], [-0.816, 5.564, 20.39], [7.193, 5.587, 22.72], [3.412, -1.417, 24.106], [4.49, -1.376, 20.364], [8.662, 2.085, 24.118], [1.942, 5.58, 22.713], [3.298, 3.832, 20.709], [3.081, 2.149, 18.848], [-0.579, -1.404, 22.524], [0.535, 2.099, 18.945], [0.566, 3.88, 20.833], [3.413, 2.081, 24.111], [6.961, 0.578, 19.057], [1.935, 7.487, 19.128], [4.702, 0.335, 24.486], [8.27, 2.245, 18.828], [-0.583, 2.083, 22.535], [8.662, 5.586, 24.107], [7.109, 3.872, 19.372], [-0.8, 2.032, 20.404], [2.262, 0.329, 24.54], [0.386, 5.395, 18.669], [8.547, 0.198, 20.253], [-0.547, 7.338, 24.469], [5.737, 5.555, 18.892], [0.83, 7.334, 23.002], [-0.58, 5.582, 22.524], [1.946, -1.414, 22.715], [2.263, 7.331, 24.527], [8.238, 5.523, 18.876], [-0.737, -1.44, 20.387], [4.387, 2.078, 20.424], [5.746, 2.222, 18.844], [7.512, 3.841, 24.539], [8.665, -1.413, 24.109], [4.672, -1.407, 22.527], [0.826, 0.333, 23.014], [0.583, 7.24, 20.762], [4.701, 7.334, 24.473], [3.339, 0.311, 20.536], [6.078, 3.835, 23.011], [1.872, 0.346, 18.903], [7.193, 2.086, 22.732], [1.816, 0.461, 17.012], [2.263, 3.836, 24.537], [4.363, 5.607, 20.442], [6.08, 7.338, 23.01], [0.495, 0.344, 20.881], [7.172, 2.453, 11.26], [7.062, 7.218, 19.232], [5.849, 0.447, 20.82], [3.41, 5.58, 24.101], [0.825, 3.83, 23.014], [7.514, 7.336, 24.538], [1.887, 3.762, 19.21], [-0.548, 3.838, 24.485], [6.078, 0.337, 23.016], [3.344, 7.407, 20.667], [8.207, 4.727, 12.15], [5.84, 7.282, 20.85], [2.944, 5.607, 18.948], [8.546, 3.839, 20.769], [5.82, 3.845, 20.902], [6.08, -1.388, 18.995], [0.631, -1.378, 18.959], [7.514, 0.336, 24.545], [4.701, 3.834, 24.478], [-0.546, 0.333, 24.488], [1.942, 2.082, 22.729], [1.624, 7.166, 17.079], [1.208, -1.328, 15.242], [3.917, 1.888, 16.317], [1.836, 5.718, 14.852], [8.532, 7.352, 20.631], [4.292, 6.118, 16.601], [0.872, 5.436, 16.739], [8.922, -1.606, 15.311], [-0.542, 2.009, 16.462], [7.822, -1.518, 16.749], [8.134, 6.333, 14.52], [3.208, -1.47, 18.741], [9.79, 5.054, 15.952], [4.776, 8.317, 13.274], [5.713, 0.499, 12.169], [1.894, 3.912, 17.024]]}, "run_times": ["melt and quench of 2 cells with the learned potential PET-MAD, 64 runs (160 atoms): 2,483 to 6,581 s each on 4 vCPUs (AMD EPYC, Intel Xeon).", "r²SCAN relaxation, 122 runs (160 atoms): 119 to 1,539 s each on 16 vCPUs (AMD EPYC, Intel Xeon).", "HSE06 single point, 3 runs (160 atoms): 380 to 467 s each on 16 vCPUs (AMD EPYC)."]}